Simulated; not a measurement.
{"formula": "BaAuGa", "space_group": "P6_3/mmc", "property": "Bader charges", "method": {"name": "r²SCAN, with Bader's analysis of the density", "program": "our DFT code", "known_error": "In our tests on over 100 crystals, our DFT code's and VASP's mean charges of an element differed by 0.01 e in the median, and by about 0.3 e at most, in perchlorates, where our DFT code's match a calculation with all the electrons."}, "notes": ["A Bader charge is not an oxidation state: in a salt it's usually smaller, and in an alloy it also counts how the atoms share the space.", "Our own script averages the atoms' charges, and gives any maximum of the density on a bond between two like atoms of a non-metal or metalloid to those atoms.", "Electrons between the atoms, as in an electride, count as an atom's unless the density has a maximum there.", "The values leave out spin–orbit coupling."], "caution": "The crystal's structure or ground state is in some doubt; see the notes after the results.", "values": {"mean_charges_e": {"Ba": 1.28, "Au": -1.14, "Ga": -0.13}, "mean_basin_volumes_Å3": {"Ba": 28.4, "Au": 32.7, "Ga": 24.6}}, "structure": {"cell": {"a": 4.55, "c": 9.546}, "sites": [["Ba", "2a", 0, 0, 0], ["Au", "2c", "1/3", "2/3", 0.25], ["Ga", "2d", "1/3", "2/3", 0.75]], "relaxed_in": "r²SCAN", "starting_structure": "a calculated one from the Alexandria database"}, "ground_state": {"method": "r²SCAN", "program": "our DFT code", "energy_above_hull_meV_per_atom": 74, "magnetic_order": "antiferromagnetic"}, "notes_on_the_results": {"notes": ["The remaining notes are on the crystal's structure and ground state.", "The crystal lies 74 meV per atom above another structure of this formula, one from OQMD in space group P2_13.", "Only some starts reach its moments, and DFT often gives such a metal moments that the real one lacks, so this one's may not be real.", "In its magnetic order, a distortion strains the crystal by up to 0.7%, which is averaged out in the structure that is given."]}, "run_times": {"this_property": ["Our DFT code, r²SCAN single point with Bader charges (12 atoms, 360 k-points, spin-polarised): 47 s on 16 vCPUs (Intel Xeon)."]}}